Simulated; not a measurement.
{"formula": "Mn21Si2C6", "space_group": "R3", "property": "magnetic ground state among collinear orders", "method": {"name": "r²SCAN", "program": "dft", "known_error": "On metals of V to Ni other than oxides and halides in our tests, it told rightly whether a magnet has a net moment or is an antiferromagnet in 82 of 96, made strong magnets' net moments 14% too large on average, and gave moments to 13 of 22 that have no magnetic order. Its competing phases and elements may have used any of our builds. Put on one zero, their energies agreed within 0.13 meV per atom in nine of ten, but about one magnetic run in fifty ended in another state."}, "notes": ["The moments are spins alone, and a site's is that within a sphere whose radius is about 0.4 of its atom's shortest bond.", "A label such as Mn3 counts that element's sites, in the structure's order.", "The polarisation is averaged over about 0.1 eV.", "Moments that are too large can reverse the polarisation's sign, as they do in iron.", "In our tests r²SCAN made most magnetic metals' net moments too large, a few by over half. A weak moment can be several times too large, and even a large one may not be real.", "r²SCAN's large moments on Mn made several metals' volumes over 5% too large in our tests."], "caution": "Some of these results are doubtful; see the notes after them.", "values": {"magnetic_order": "ferrimagnetic", "kind_of_order_is_decided_in_this_method": false, "net_moment_μB_per_formula_unit": 4.54, "magnetisation_T": 0.18, "site_moments_μB": {"Mn3": 3.24, "Mn6": -2.28, "Mn8": 1.8, "Mn1": -1.45, "Mn2": 1.16, "Mn9": -1.81, "Mn7": 2.75, "Mn4": -2.79, "Mn5": 2.78, "Si1": 0.03, "Si2": -0.05, "C1": -0.09, "C2": 0.13}, "spin_polarisation_at_fermi_level_percent": 7, "list_of_orders": [{"order": "the ground state's order (spins opposed in all of the Mn–Mn pairs at 2.40 Å, half at 2.49 Å and half of the bridged Mn–Mn pairs at 2.57 Å)", "energy_meV_per_magnetic_atom": -102}, {"order": "spins opposed in all of the Mn–Mn pairs at 2.40 Å, half at 2.49 Å and 2/3 of the bridged Mn–Mn pairs at 2.57 Å", "energy_meV_per_magnetic_atom": -102}, {"order": "spins opposed in all of the Mn–Mn pairs at 2.40 Å, 5/12 at 2.49 Å and 2/3 of the bridged Mn–Mn pairs at 2.57 Å", "energy_meV_per_magnetic_atom": -94}, {"order": "parallel spins", "energy_meV_per_magnetic_atom": 0}]}, "structure": {"cell": {"a": 7.491, "c": 18.651}, "sites": [["Mn", "3a", 0, 0, 0], ["Mn", "3a", 0, 0, 0.2312], ["Mn", "3a", 0, 0, 0.6132], ["Mn", "9b", 0.0028, 0.6738, 0.95], ["Mn", "9b", 0.0132, 0.3373, 0.9482], ["Mn", "9b", 0.0183, 0.509, 0.7419], ["Mn", "9b", 0.0949, 0.5523, 0.1685], ["Mn", "9b", 0.1793, 0.3597, 0.8224], ["Mn", "9b", 0.2158, 0.4493, 0.3951], ["Si", "3a", 0, 0, 0.3587], ["Si", "3a", 0, 0, 0.8628], ["C", "9b", 0.0414, 0.5198, 0.8547], ["C", "9b", 0.183, 0.8115, 0.7113]], "relaxed_in": "r²SCAN", "starting_structure": "a calculated one from the Alexandria database"}, "ground_state": {"method": "r²SCAN", "program": "dft", "energy_above_hull_meV_per_atom": 139}, "notes_on_the_results": {"notes": ["By their coarse meshes of k-points, the list's energies can be several meV off.", "The crystal's relaxation began in space group Fm-3m with 29 atoms in the primitive cell, and didn't keep that symmetry.", "The magnetic order is undecided, since the runs disagree on how the lowest states rank. One of them has a net moment of 5.1 μB per formula unit, and the values are for another. Spins are opposed in all of the Mn4–Mn5 pairs at 2.38 Å and in all of the Mn7–Mn9 pairs at 2.42 Å.", "This is the lowest state found from 100 collinear starts. The list's distances and energies, per Mn, are from rougher runs with fewer k-points, on one structure from earlier in the search, far from the final one. With the two compared states relaxed and with the full k-points, this state lies 98 meV per Mn below parallel spins. The list leaves out further states, from −92 up."]}}